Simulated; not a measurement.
{"formula": "CaTeO3", "space_group": "P2_1", "property": "phonon spectrum", "method": {"name": "harmonic phonons by finite displacements in r²SCAN", "program": "The DFT code for the forces and phonopy 4.13 for the interpolation, with our own scripts for the force constants and sums", "known_error": "In our tests of r²SCAN on insulators without moments, the highest optical frequency at Γ, without any longitudinal shift, was typically 1.3% from the measured one (91 crystals) and the entropy at 298 K 1.2% (62), with nine in ten within about 6 and 4%, but one soft polar mode was 30% too low."}, "notes": ["The force constants are from frozen waves at 8 distinct wavevectors, on a superlattice that is at least 11 Å across.", "The LO–TO splitting is from Born charges and ε∞ found by perturbation theory with r²SCAN.", "The optical frequencies at Γ are without the shift of the longitudinal modes.", "The sums over the modes are given whether or not the crystal survives to each temperature, and leave out anharmonicity and thermal expansion.", "An instability between the calculated wavevectors could be missed, as could a weak one to a uniform strain.", "The Debye temperature is that of a Debye spectrum with the same mean frequency, and can lie far from the usual one, which rests on the sound waves.", "The dispersion's lines are in the reciprocal axes of the conventional cell, and run from Γ up to the wave that doubles the primitive cell. A point with * is interpolated, which is least sure for the lowest branches, and can make a real mode imaginary. At ζ = 0 the longitudinal modes have their shift for that direction.", "Wavevectors q are in the reciprocal axes of the conventional cell.", "The values leave out spin–orbit coupling.", "The remaining notes are on the crystal's structure and ground state.", "A real form can lie above another if it is made at high pressure or temperature. DFT can also misrank two forms, as r²SCAN puts rutile above anatase, and hcp Co above bcc.", "The gap in r²SCAN is typically 20 to 30% too narrow, by our tests."], "caution": "The crystal's structure or ground state is in some doubt; see the notes after the results.", "values": {"has_imaginary_modes": false, "highest_frequency_cm-1": 806, "optical_frequencies_at_gamma_cm-1": [48, 59, 62, 62, 68, 69, 78, 80, 83, 84, 93, 104, 105, 108, 111, 113, 119, 121, 130, 138, 139, 142, 149, 151, 161, 171, 173, 175, 179, 180, 183, 193, 200, 209, 209, 214, 215, 217, 219, 228, 228, 238, 240, 256, 258, 260, 274, 274, 280, 291, 298, 307, 308, 329, 333, 342, 350, 353, 356, 373, 374, 383, 390, 393, 409, 418, 422, 440, 447, 678, 685, 689, 690, 698, 698, 700, 714, 731, 732, 751, 754, 770, 773, 785, 793, 799, 803], "highest_longitudinal_frequency_at_gamma_cm-1": 805, "frequencies_at_zone_boundary_cm-1": {"q = (0, 0, 1/2)": [23, 30, 35, 45, 53, 63, 64, 68, 75, 77, 83, 83, 89, 90, 94, 100, 103, 114, 118, 122, 126, 134, 135, 141, 141, 144, 147, 163, 166, 170, 178, 181, 182, 187, 193, 202, 206, 212, 214, 215, 221, 225, 228, 231, 239, 246, 256, 259, 261, 268, 274, 280, 292, 297, 312, 314, 333, 340, 342, 350, 357, 358, 376, 381, 382, 393, 403, 409, 417, 438, 447, 452, 679, 684, 689, 692, 697, 699, 702, 718, 735, 738, 764, 766, 771, 782, 789, 797, 800, 804], "q = (1/2, 0, 1/2)": [25, 39, 40, 44, 57, 60, 68, 69, 77, 79, 81, 82, 86, 88, 96, 102, 110, 111, 117, 120, 124, 130, 134, 141, 142, 148, 148, 155, 169, 169, 176, 178, 182, 194, 198, 202, 209, 209, 213, 214, 222, 225, 231, 234, 234, 246, 247, 260, 262, 264, 271, 282, 296, 301, 305, 316, 327, 332, 342, 355, 366, 368, 375, 383, 383, 393, 400, 405, 417, 428, 440, 451, 678, 684, 694, 695, 700, 701, 716, 721, 727, 731, 749, 757, 776, 776, 792, 796, 803, 803], "q = (1/2, 0, 0)": [26, 28, 40, 56, 57, 62, 63, 66, 67, 78, 82, 85, 87, 89, 105, 106, 106, 113, 114, 118, 127, 129, 135, 138, 143, 146, 149, 157, 170, 171, 175, 176, 180, 192, 195, 197, 204, 213, 216, 217, 222, 223, 228, 238, 240, 245, 249, 250, 258, 267, 270, 292, 298, 300, 306, 309, 332, 335, 341, 351, 357, 374, 380, 382, 385, 389, 395, 406, 423, 425, 442, 449, 678, 685, 696, 696, 698, 704, 715, 720, 726, 735, 744, 746, 774, 779, 792, 794, 803, 806], "q = (1/2, 1/2, 1/2)": [43, 43, 62, 62, 70, 70, 75, 75, 83, 83, 89, 89, 100, 100, 107, 107, 112, 112, 126, 126, 138, 138, 139, 139, 150, 150, 158, 158, 167, 167, 182, 182, 183, 183, 198, 198, 206, 206, 223, 223, 234, 234, 239, 239, 246, 246, 253, 253, 270, 270, 277, 277, 300, 300, 322, 322, 335, 335, 345, 345, 353, 353, 370, 370, 382, 382, 395, 395, 415, 415, 445, 445, 690, 690, 695, 695, 712, 712, 722, 722, 737, 737, 759, 759, 771, 771, 789, 789, 800, 800], "q = (1/2, 1/2, 0)": [43, 43, 61, 61, 68, 68, 78, 78, 86, 86, 93, 93, 95, 95, 105, 105, 114, 114, 124, 124, 136, 136, 142, 142, 150, 150, 159, 159, 168, 168, 174, 174, 186, 186, 199, 199, 208, 208, 224, 224, 228, 228, 243, 243, 250, 250, 254, 254, 266, 266, 279, 279, 303, 303, 320, 320, 330, 330, 347, 347, 356, 356, 366, 366, 383, 383, 397, 397, 415, 415, 444, 444, 689, 689, 696, 696, 713, 713, 721, 721, 735, 735, 758, 758, 774, 774, 788, 788, 800, 800], "q = (0, 1/2, 0)": [46, 46, 63, 63, 70, 70, 76, 76, 83, 83, 90, 90, 96, 96, 104, 104, 116, 116, 121, 121, 137, 137, 144, 144, 149, 149, 159, 159, 167, 167, 177, 177, 186, 186, 200, 200, 209, 209, 225, 225, 231, 231, 238, 238, 246, 246, 256, 256, 260, 260, 284, 284, 301, 301, 320, 320, 329, 329, 348, 348, 353, 353, 365, 365, 382, 382, 396, 396, 419, 419, 442, 442, 691, 691, 693, 693, 716, 716, 722, 722, 737, 737, 762, 762, 774, 774, 788, 788, 799, 799], "q = (0, 1/2, 1/2)": [46, 46, 67, 67, 71, 71, 74, 74, 83, 83, 87, 87, 101, 101, 104, 104, 112, 112, 119, 119, 136, 136, 142, 142, 149, 149, 158, 158, 169, 169, 183, 183, 187, 187, 196, 196, 207, 207, 223, 223, 228, 228, 244, 244, 251, 251, 256, 256, 258, 258, 280, 280, 302, 302, 323, 323, 330, 330, 346, 346, 352, 352, 368, 368, 382, 382, 395, 395, 418, 418, 442, 442, 691, 691, 694, 694, 714, 714, 724, 724, 738, 738, 757, 757, 778, 778, 786, 786, 800, 800]}, "dispersion_cm-1": {"(ζ, 0, 0)": {"ζ = 0": [0, 0, 0, 51, 59, 62, 64, 69, 69, 78, 80, 83, 84, 93, 104, 105, 108, 111, 113, 119, 122, 130, 138, 139, 144, 151, 152, 161, 171, 173, 175, 180, 180, 183, 193, 200, 209, 214, 214, 215, 217, 219, 228, 229, 238, 240, 256, 260, 261, 274, 275, 290, 291, 300, 308, 311, 332, 333, 342, 350, 356, 373, 374, 383, 384, 393, 394, 418, 418, 428, 441, 447, 678, 685, 690, 697, 699, 701, 710, 721, 731, 732, 751, 754, 773, 774, 793, 795, 803, 803], "ζ = 1/4*": [17, 20, 26, 54, 61, 61, 64, 65, 71, 76, 82, 83, 87, 92, 104, 105, 109, 111, 113, 118, 124, 130, 135, 139, 147, 149, 151, 157, 169, 172, 174, 178, 181, 188, 192, 201, 207, 209, 215, 218, 220, 221, 228, 235, 238, 242, 252, 257, 264, 265, 273, 290, 296, 300, 308, 309, 332, 335, 341, 351, 357, 373, 377, 383, 384, 391, 395, 410, 422, 426, 441, 448, 678, 685, 694, 697, 699, 701, 711, 722, 729, 733, 747, 751, 774, 777, 793, 795, 802, 805], "ζ = 1/2": [26, 28, 40, 56, 57, 62, 63, 66, 67, 78, 82, 85, 87, 89, 105, 106, 106, 113, 114, 118, 127, 129, 135, 138, 143, 146, 149, 157, 170, 171, 175, 176, 180, 192, 195, 197, 204, 213, 216, 217, 222, 223, 228, 238, 240, 245, 249, 250, 258, 267, 270, 292, 298, 300, 306, 309, 332, 335, 341, 351, 357, 374, 380, 382, 385, 389, 395, 406, 423, 425, 442, 449, 678, 685, 696, 696, 698, 704, 715, 720, 726, 735, 744, 746, 774, 779, 792, 794, 803, 806]}, "(0, ζ, 0)": {"ζ = 0": [0, 0, 0, 48, 60, 62, 63, 68, 69, 79, 80, 83, 85, 94, 104, 105, 109, 111, 113, 121, 122, 131, 139, 139, 142, 149, 161, 168, 171, 173, 176, 179, 183, 185, 194, 201, 209, 209, 215, 215, 219, 224, 228, 231, 239, 240, 256, 258, 260, 274, 279, 280, 291, 298, 307, 325, 329, 340, 343, 350, 353, 360, 373, 376, 390, 391, 395, 409, 418, 422, 440, 452, 680, 685, 689, 695, 698, 700, 714, 731, 731, 748, 751, 770, 773, 774, 785, 799, 801, 805], "ζ = 1/4*": [26, 34, 50, 52, 61, 71, 73, 79, 81, 84, 90, 90, 95, 95, 101, 102, 110, 117, 117, 124, 127, 135, 140, 140, 146, 154, 159, 159, 168, 168, 173, 174, 184, 188, 194, 198, 205, 210, 213, 220, 226, 231, 234, 238, 241, 241, 256, 259, 262, 269, 277, 284, 297, 305, 310, 324, 326, 336, 344, 348, 354, 356, 371, 372, 384, 386, 398, 400, 418, 422, 440, 448, 685, 688, 693, 693, 700, 710, 721, 729, 735, 740, 754, 769, 769, 777, 786, 795, 797, 804], "ζ = 1/2": [46, 46, 63, 63, 70, 70, 76, 76, 83, 83, 90, 90, 96, 96, 104, 104, 116, 116, 121, 121, 137, 137, 144, 144, 149, 149, 159, 159, 167, 167, 177, 177, 186, 186, 200, 200, 209, 209, 225, 225, 231, 231, 238, 238, 246, 246, 256, 256, 260, 260, 284, 284, 301, 301, 320, 320, 329, 329, 348, 348, 353, 353, 365, 365, 382, 382, 396, 396, 419, 419, 442, 442, 691, 691, 693, 693, 716, 716, 722, 722, 737, 737, 762, 762, 774, 774, 788, 788, 799, 799]}, "(0, 0, ζ)": {"ζ = 0": [0, 0, 0, 49, 59, 62, 62, 69, 69, 78, 83, 83, 83, 93, 104, 105, 108, 111, 115, 119, 122, 130, 138, 142, 142, 150, 151, 161, 172, 173, 175, 180, 182, 185, 193, 200, 209, 212, 214, 215, 217, 224, 228, 232, 238, 240, 257, 260, 260, 274, 274, 281, 291, 299, 308, 312, 333, 342, 343, 351, 355, 356, 374, 378, 383, 393, 402, 410, 418, 440, 447, 453, 678, 685, 690, 691, 699, 700, 701, 718, 732, 748, 754, 767, 773, 781, 793, 793, 803, 803], "ζ = 1/4*": [15, 18, 33, 42, 54, 63, 64, 67, 73, 75, 83, 85, 88, 94, 98, 102, 105, 113, 117, 120, 126, 129, 135, 141, 143, 147, 149, 162, 168, 172, 178, 178, 183, 184, 194, 201, 207, 211, 215, 215, 218, 226, 228, 232, 236, 243, 257, 258, 262, 270, 274, 281, 291, 298, 310, 313, 333, 341, 342, 351, 356, 357, 375, 380, 382, 393, 403, 409, 418, 439, 447, 453, 679, 684, 690, 692, 698, 699, 701, 718, 733, 743, 760, 766, 772, 781, 790, 795, 801, 804], "ζ = 1/2": [23, 30, 35, 45, 53, 63, 64, 68, 75, 77, 83, 83, 89, 90, 94, 100, 103, 114, 118, 122, 126, 134, 135, 141, 141, 144, 147, 163, 166, 170, 178, 181, 182, 187, 193, 202, 206, 212, 214, 215, 221, 225, 228, 231, 239, 246, 256, 259, 261, 268, 274, 280, 292, 297, 312, 314, 333, 340, 342, 350, 357, 358, 376, 381, 382, 393, 403, 409, 417, 438, 447, 452, 679, 684, 689, 692, 697, 699, 702, 718, 735, 738, 764, 766, 771, 782, 789, 797, 800, 804]}}, "density_of_states": {"bin_width_cm-1": 50, "percent_of_modes": [3, 13, 13, 11, 11, 8, 8, 9, 5, 0, 0, 0, 0, 5, 7, 7, 1]}, "mean_frequency_cm-1": 320, "mean_frequency_by_element_cm-1": {"Ca": 211, "Te": 180, "O": 403}, "debye_temperature_of_the_mean_frequency_K": 614, "widest_gap_cm-1": 225, "branch_groups": [{"branches": 72, "range_cm-1": [0, 453], "kinetic_energy_percent": {"O": 52, "Ca": 25, "Te": 23}}, {"branches": 18, "range_cm-1": [678, 806], "kinetic_energy_percent": {"O": 91}}], "zero_point_energy_meV_per_atom": 59.5, "vibrational_free_energy_meV_per_atom": {"50 K": 59, "100 K": 56, "200 K": 43, "298 K": 22, "600 K": -81, "1000 K": -273}, "vibrational_entropy_J_per_K_mol_atoms": {"50 K": 2.6, "100 K": 7.8, "200 K": 17.2, "298 K": 24.5, "600 K": 39.7, "1000 K": 51.9}, "isochoric_heat_capacity_J_per_K_mol_atoms": {"50 K": 4.7, "100 K": 10.4, "200 K": 16.7, "298 K": 19.8, "600 K": 23.3, "1000 K": 24.3}, "isochoric_specific_heat_at_298_K_J_per_g_K": 0.459, "mean_on_site_force_constant_N_per_m": {"Ca": 122, "Te": 531, "O": 209}, "rms_displacement_along_one_axis_at_298_K_Å": {"Ca": 0.106, "Te": 0.104, "O": 0.13}, "rms_displacement_along_one_axis_at_0_K_Å": {"Ca": 0.05, "Te": 0.038, "O": 0.066}, "rms_displacement_by_axis_at_298_K_Å": {"Ca": {"a": 0.123, "b": 0.096, "c": 0.096}, "Te": {"a": 0.113, "b": 0.101, "c": 0.099}, "O": {"a": 0.147, "b": 0.119, "c": 0.12}}}, "structure": {"cell": {"a": 8.517, "b": 5.684, "c": 11.34, "beta": 110.09}, "sites": [["Ca", "2a", 0.0021, 0, 0.132], ["Ca", "2a", 0.0216, 0.9279, 0.6171], ["Ca", "2a", 0.297, 0.9829, 0.9474], ["Te", "2a", 0.2542, 0.4926, 0.1704], ["Te", "2a", 0.3069, 0.9059, 0.4728], ["Te", "2a", 0.3304, 0.4217, 0.7529], ["O", "2a", 0.0749, 0.395, 0.217], ["O", "2a", 0.1527, 0.2334, 0.7575], ["O", "2a", 0.1531, 0.726, 0.0513], ["O", "2a", 0.1719, 0.1454, 0.4952], ["O", "2a", 0.1821, 0.6733, 0.5157], ["O", "2a", 0.2061, 0.2572, 0.0474], ["O", "2a", 0.2372, 0.6952, 0.7944], ["O", "2a", 0.2397, 0.8764, 0.2997], ["O", "2a", 0.4701, 0.3127, 0.9104]], "relaxed_in": "r²SCAN", "starting_structure": "a calculated one from the Materials Project"}, "ground_state": {"method": "r²SCAN", "program": "dft", "energy_above_hull_meV_per_atom": 16, "magnetic_order": "none"}, "notes_on_the_results": {"notes": ["The zone's boundary is listed only where a wave doubles the cell. The softest mode there has 60% of its kinetic energy on Te, 25% on O and 15% on Ca. O moves furthest.", "The remaining notes are on the crystal's structure and ground state.", "The crystal lies 16 meV per atom above another structure of this formula, in space group P4_3."]}, "run_times": {"this_property": ["r²SCAN single point (30 atoms, 32 k-points): 63 s on 4 vCPUs (AMD EPYC).", "r²SCAN single point, 409 runs: from 8 s (30 atoms, 32 k-points) to 79 s (60 atoms, 16 k-points) on 16 vCPUs, summing to 2.6 h.", "r²SCAN DFPT permittivity and Born charges with their ground state (30 atoms, 24 k-points, further k-points of its own for the field's response): 5.6 min on 4 vCPUs (AMD EPYC 7R43).", "phonopy, phonon spectrum and thermal properties from given force constants (30 atoms): 16 s on 4 vCPUs (Intel Xeon).", "phonopy, phonon density of states from given force constants (30 atoms): 3 s on 4 vCPUs (Intel Xeon).", "phonopy, phonon dispersion from given force constants (30 atoms): 2 s on 4 vCPUs (Intel Xeon).", "Together these used 43 vCPU-hours."]}}